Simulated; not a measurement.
{"formula": "SrAgSb", "space_group": "P6_3/mmc", "property": "electric field gradients and quadrupole couplings", "method": {"name": "r²SCAN+rVV10", "program": "dft", "known_error": "In our tests on 74 crystals, 83 quadrupole couplings of various elements lay typically 10% from the measured ones, and within 25% four times in five, though small ones can be far off."}, "notes": ["The gradients are for atoms at rest. Vzz is the tensor's principal value of largest size. A coupling is the size of eQVzz/h, for the isotope's tabulated quadrupole moment Q (Stone, IAEA, INDC(NDS)-0833, 2021).", "Spin–orbit coupling is left out, which can move the gradients at and beside Sb. In our tests it moved some heavy elements' by next to nothing, and Bi's in Bi₂Se₃ by over half.", "The remaining notes are on the crystal's structure and ground state.", "With spin–orbit coupling a gap in r²SCAN+rVV10 is usually too narrow, so it needn't be nearer the real one than the gap without."], "caution": "The crystal's structure or ground state is in some doubt; see the notes after the results.", "values": {"sites": {"Sr": {"Vzz_1e21_V_per_m2": 0.2, "asymmetry": 0.0, "isotope": "87Sr", "quadrupole_coupling_size_MHz": 1.48, "highest_NQR_line_MHz": 0.246}, "Ag": {"Vzz_1e21_V_per_m2": 16.1, "asymmetry": 0.0}, "Sb": {"Vzz_1e21_V_per_m2": -12.6, "asymmetry": 0.0, "Vzz_axis": "along c", "isotope": "121Sb", "quadrupole_coupling_size_MHz": 165, "highest_NQR_line_MHz": 49.4}}}, "structure": {"cell": {"a": 4.762, "c": 8.562}, "sites": [["Sr", "2a", 0, 0, 0], ["Ag", "2c", "1/3", "2/3", 0.25], ["Sb", "2d", "1/3", "2/3", 0.75]], "relaxed_in": "r²SCAN+rVV10", "starting_structure": "a calculated one from the Open Quantum Materials Database"}, "ground_state": {"method": "r²SCAN+rVV10", "program": "dft", "energy_above_hull_meV_per_atom": 0, "magnetic_order": "none"}, "notes_on_the_results": {"notes": ["By Löwdin's projections, Sb's p orbital along the axis of Vzz holds 1.46 electrons, and the two across it 1.32 each on average. These counts move charge from anions to cations, so they compare only between sites with like neighbours, and to about 0.03 electron. In our tests an imbalance of under 0.2 electron followed the gradient poorly.", "The remaining notes are on the crystal's structure and ground state.", "The crystal's relaxation began in space group P6_3mc with 6 atoms in the primitive cell, and ended within 0.03 Å of the higher symmetry of space group P6_3/mmc.", "Learned potentials relaxed some other structures of this formula and put them higher, and DFT didn't calculate them, so one may still be lower.", "In r²SCAN+rVV10, a gap as narrow as this crystal's is often half the real one, or less."]}, "run_times": {"this_property": ["r²SCAN+rVV10 single point with electric field gradients (6 atoms, 320 k-points): 11 s on 4 vCPUs (AMD EPYC).", "r²SCAN+rVV10 single point (6 atoms, 320 k-points): 14 s on 4 vCPUs (AMD EPYC).", "Together these used 1.7 vCPU-minutes."]}}